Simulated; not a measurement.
{"formula": "CdSe", "space_group": "P6_3mc", "property": "the elastic constants, and the bulk, shear and Young's moduli", "method": {"name": "small strains, starting from the crystal as relaxed in vdW-DF-cx", "program": "VASP 6.6.1", "run_in": "vdW-DF-cx", "as_run": ["VASP strained the relaxed crystal, in vdW-DF-cx."], "in_general": "The cell is strained slightly along each independent direction, its atoms are relaxed, and the elastic constants are read from the stresses, in the ground state's own method and magnetic order. The moduli are Hill's means for a dense polycrystal at 0 K. They say how a perfect crystal gives at first, and nothing of when it yields or breaks. Our DFT code, VASP or ABINIT gives the forces and stresses, and our own scripts fit the constants to them. Outside our DFT code they also relax the atoms, and they correct VASP's stress for its cutoff."}, "notes": ["VASP strained the relaxed crystal, in vdW-DF-cx."], "structure": {"cell": {"a": 4.317, "c": 7.053}, "sites": [["Cd", "2b", "1/3", "2/3", 0], ["Se", "2b", "1/3", "2/3", 0.3753]], "relaxed_in": "vdW-DF-cx", "starting_structure": "a measured one from the Crystallography Open Database"}, "values": {"bulk_modulus_in_GPa": 50, "shear_modulus_in_GPa": 13, "Young's_modulus_in_GPa": 36}, "notes_on_the_results": {"notes": ["Elastic constants in GPa (atoms relaxed under strains of about 1%, x along a and y in the plane of a and b): C₁₁ = 68.8, C₁₂ = 44.2, C₁₃ = 37.3, C₃₃ = 79.2, C₄₄ = 11.3.", "A polycrystal, by Hill's mean: bulk modulus 50.5 GPa, shear modulus 13.2 GPa, Young's modulus 36.4 GPa, Poisson's ratio 0.38."]}, "run_times": {"this_calculation": ["The learned potential PET-OMat, finite-difference Hessian to precondition DFT's relaxation, 5 runs (4 atoms): 7 to 10 s each on 4 vCPUs (AMD EPYC), summing to 40 s.", "VASP, vdW-DF-cx relaxation in a fixed cell for the elastic constants, 5 runs (4 atoms, 600 k-points): from 60 s (2 steps) to 3.2 min (3 steps) on 16 vCPUs (AMD EPYC), summing to 9.1 min.", "Together these used 2.5 vCPU-hours."]}}